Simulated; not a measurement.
{"formula": "NbV2Al4", "space_group": "I4/mmm", "property": "relaxed structure and formation energy", "method": {"name": "r²SCAN", "program": "dft", "known_error": "On magnetic metals in our tests, it missed measured formation enthalpies by 0.08 eV per atom and volumes by 2% on average. Its competing phases and elements may have used any of our builds. Put on one zero, their energies agreed within 0.13 meV per atom in nine of ten, but about one magnetic run in fifty ended in another state."}, "notes": ["A learned potential took the relaxation's first steps, and DFT finished it. No distortion of lower symmetry was looked for, except any that an order of spins or orbitals brings, so the crystal may be unstable against one.", "In our tests the cohesive energies of 22 transition metals missed by 0.4 eV per atom on average, and a compound carries its elements' errors in proportion.", "The states at the Fermi level are averaged over about 0.1 eV.", "The formation energy is relative to bcc Nb, bcc V and fcc Al.", "Our list of phases has no other structure of this formula, so none was compared.", "r²SCAN can give a metal moments that are too large, or that the real one lacks, and can choose the wrong order."], "values": {"formation_energy_eV_per_atom": -0.37, "energy_above_hull_meV_per_atom": 34, "cohesive_energy_eV_per_atom": 4.68, "band_gap_eV": 0.0, "states_at_fermi_level_per_eV_per_atom": 0.53, "unenhanced_sommerfeld_coefficient_mJ_per_K2_per_mol_of_atoms": 1.26, "density_g_per_cm3": 4.68, "volume_Å3_per_atom": 15.33, "magnetic_order": "antiferromagnetic", "kind_of_order_is_decided_in_this_method": true, "net_moment_μB_per_formula_unit": 0.0, "dimensions_of_bonding": 3, "is_polar": false, "nearest_neighbours_Å": {"V–V": 2.56, "Al–Al": 2.58, "Nb–Al": 2.76}, "neighbours": {"Nb": "12 Al (4 at 2.76 and 8 at 3.14 Å)", "V": "2 V at 2.56 Å and 8 Al at 2.66 Å", "Al": "4 Al (2 at 2.58 and 2 at 2.72 Å), 4 V at 2.66 Å and 3 Nb (1 at 2.76 and 2 at 3.14 Å)"}, "shortest_distances_of_other_pairs_Å": {"Nb–V": 3.48}, "lowest_mixture_of_other_formulas": [{"formula": "NbAl3", "space_group": "I4/mmm", "share_of_atoms": 0.571, "formation_energy_eV_per_atom": -0.481, "structure_is_from": "the Materials Project"}, {"formula": "V3Al", "space_group": "Fm-3m", "share_of_atoms": 0.286, "formation_energy_eV_per_atom": -0.278, "structure_is_from": "our own calculations"}, {"formula": "VAl", "space_group": "P2_1/m", "share_of_atoms": 0.143, "formation_energy_eV_per_atom": -0.351, "structure_is_from": "OQMD"}], "energy_above_that_mixture_meV_per_atom": 34}, "structure": {"cell": {"a": 6.477, "c": 5.116}, "sites": [["Nb", "2a", 0, 0, 0], ["V", "4d", 0, 0.5, 0.25], ["Al", "8h", 0.3009, 0.3009, 0]], "relaxed_in": "r²SCAN", "before_relaxation": {"source": "a calculated one from the Alexandria database", "space_group": "I4/mmm", "cell": {"a": 6.494, "c": 5.077}, "sites": [["Nb", "2a", 0, 0, 0], ["V", "4d", 0, 0.5, 0.25], ["Al", "8h", 0.3016, 0.3016, 0]]}}, "notes_on_the_results": {"notes": ["The hull is built from a list of measured and predicted phases of these elements, in the same method. Most of those were relaxed by a learned potential and then loosely by DFT, which in a few left the potential's cell as it was. Where a further search of such a phase's structure and magnetic order ended lower and lowers the hull, that result counts."]}, "run_times": {"relaxation_and_ground_state": ["The learned potential PET-OMat, first guess at the structure, which DFT may not use (7 atoms): 9 s on 4 vCPUs (AMD EPYC).", "r²SCAN single point, 14 runs: from 6 s (7 atoms, 96 k-points, spin-polarised) to 20 s (14 atoms, 160 k-points, spin-polarised, light settings) on 4 vCPUs, summing to 2.5 min.", "r²SCAN single point, 3 runs (14 atoms, spin-polarised): from 8 s to 11 s (both of those: 180 k-points, light settings) on 16 vCPUs (AMD EPYC), summing to 29 s.", "r²SCAN relaxation, 6 runs (spin-polarised): from 6 s (7 atoms, 320 k-points, 5 steps) to 25 s (14 atoms, 180 k-points, 6 steps) on 16 vCPUs (AMD EPYC), summing to 75 s.", "r²SCAN single point with band energies (14 atoms, 432 k-points, bands at 118 k-points, spin-polarised): 21 s on 16 vCPUs (AMD EPYC).", "Together these used 44 vCPU-minutes."]}}